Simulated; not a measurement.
{"formula": "MgMn3Ru3P4", "space_group": "P-6m2", "property": "magnetic moments under pressure", "method": {"name": "r²SCAN, from cells of slightly less and more volume with the shape and atoms relaxed, at 0 K", "program": "dft", "known_error": "In our tests of r²SCAN on three strongly magnetic metals, the net moment's fall with pressure was within 12% of the measured one in two of them, but three times too small in YFe₂, and in 29 crystals whose d ln m/d ln V was 1 or more, another meta-GGA found no magnetic order in half, and typically differed by a factor of two in the rest."}, "notes": ["The remaining notes are on the crystal's structure and ground state.", "r²SCAN can give a metal moments that are too large, or that the real one lacks, and can choose the wrong order."], "caution": "Some of these results are doubtful; see the notes after them.", "values": {"log_moment_slope_with_log_volume": 1.0, "hydrostatic_bulk_modulus_GPa": 163}, "structure": {"cell": {"a": 7.162, "c": 3.35}, "sites": [["Mg", "1a", 0, 0, 0], ["Mn", "3j", 0.5428, 0.4572, 0], ["Ru", "3k", 0.1986, 0.8014, 0.5], ["P", "1c", "1/3", "2/3", 0], ["P", "3k", 0.8237, 0.1763, 0.5]], "relaxed_in": "r²SCAN", "starting_structure": "a calculated one from the Open Quantum Materials Database"}, "ground_state": {"method": "r²SCAN", "program": "dft", "energy_above_hull_meV_per_atom": 21, "magnetic_order": "antiferromagnetic"}, "notes_on_the_results": {"notes": ["With 2% less and more volume (steps of 0.02 in ln V), and the shape and atoms relaxed, in the same magnetic order, the pressure changes by +3.41 and −3.13 GPa, which is a bulk modulus of 163 GPa. Each 1% of volume changes a by 0.24% and c by 0.52%.", "The integral of the spin density's size, which is 1.00 μB per atom, changes by −2.02% when squeezed and by +1.97% when stretched, so d ln m/d ln V is 1.00.", "Its elastic constants didn't settle whether the structure is mechanically stable, and these results are for it with its symmetry kept."]}, "run_times": {"this_property": ["r²SCAN relaxation in a fixed cell, 7 runs (22 atoms, 392 k-points, spin-polarised): from 43 s (2 steps) to 76 s (3 steps) on 16 vCPUs (AMD EPYC), summing to 7.0 min."]}}